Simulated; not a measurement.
{"material": "amorphous In₆Te₇₆Se₁₈", "family": "selector and phase-change alloys", "design": {"base": "Te", "second": "In", "second_percent": 6, "third": "Se", "third_percent": 18, "fourth": null, "fourth_percent": 0}, "nominal_atomic_percent": {"In": 6.0, "Se": 18.0, "Te": 76.0}, "method": "One cell of this glass. A learned potential (a NEP) made a melt of about 100 atoms at 1400 K. The DFT code then cooled it on r²SCAN+rVV10's own forces, from 1200 to 300 K at 14 K/ps under 0.3 GPa, at Γ, with large-core PAW datasets, a cutoff of 300 eV, a smearing of 0.15 eV, steps of 10 fs and a loose convergence of the electrons. It then relaxed the atoms and the volume at 0 K, with its usual datasets. One cell's values scatter about the glass's. The load was chosen to bring six trial glasses near their measured densities when a learned potential cooled them. So fast a quench leaves more disorder than a real glass has, and the composition may really crystallise or unmix. The DFT code calculated the cells in r²SCAN+rVV10 at Γ, without spin. A cell counts as relaxed if no force is over 0.15 eV/Å. A learned potential proposes how the ions follow a strain or a field, and directions in which it slides are pinned. That can leave one cell's modulus a fifth too high. The moduli are Voigt's averages, an upper bound. Neighbours are counted within 0.4 Å of the sum of their covalent radii but not across four-membered rings, and their means are over the atoms. The mean bond length averages each kind of bond's median. The formation energy is from the elements' crystals, in the same build and at the same cutoff but on their own k-meshes, with no correction. The electrons' responses are plain r²SCAN's. ε∞ and the Born charges are by perturbation theory, on a shifted 2×2×2 mesh. The spectrum is the DFT code's, of independent electrons on a 2×2×2 mesh, with the empty bands raised by HSE06's shift. Tauc's line is fitted where α is 100,000 to 400,000 per cm. The index is at 1550 nm, from that spectrum alone. The index leaves out the defects' absorption, below the Tauc gap or under 0.25 eV in r²SCAN. A nearly gapless cell's index can be a fifth from the others'. In plain r²SCAN this cell's gap is 0.67 eV at Γ, but 0.40 eV on the spectrum's mesh, so a gap at Γ overstates its band gap.", "check_against_measurements": "None of these values has been checked against measurements.", "atoms_in_the_cell": {"In": 6, "Se": 18, "Te": 76}, "density_g_per_cm3": 5.636, "youngs_modulus_gpa": null, "mean_coordination": 2.24, "mean_bond_length_angstrom": 2.736, "formation_energy_ev_per_atom": 0.022, "static_dielectric_constant": 31.956, "refractive_index": 4.603, "tauc_gap_ev": 0.639, "bulk_modulus_gpa": null, "shear_modulus_gpa": null, "electronic_dielectric_constant": 17.471, "hse06_gap_between_levels_at_gamma_ev": 0.956, "failures": [], "structure_relaxed_by_dft": {"cubic_cell_side_angstrom": 15.152, "positions_angstrom": {"In": [[3.284, 14.694, 5.133], [0.39, 6.995, 7.096], [13.46, 5.317, 12.275], [13.846, 5.202, 4.43], [3.18, 9.408, 13.614], [7.975, 5.832, 7.908]], "Se": [[6.28, 5.154, 6.016], [11.159, 8.376, 13.604], [11.419, 6.046, 1.597], [14.823, 4.484, 6.745], [4.007, 10.086, 6.581], [2.908, 6.825, 6.334], [2.103, 12.579, 4.123], [14.501, 7.834, 4.67], [5.466, 10.485, 0.554], [9.722, 11.202, 9.484], [15.134, 9.236, 8.399], [0.255, 1.073, 7.929], [1.48, 10.842, 15.003], [13.299, 2.951, 13.422], [3.569, 0.035, 7.667], [4.842, 10.776, 12.111], [1.858, 8.521, 11.472], [7.327, 4.303, 9.961]], "Te": [[2.932, 12.799, 0.597], [11.344, 8.094, 10.108], [9.286, 2.364, 4.515], [6.811, 2.254, 0.753], [12.755, 14.37, 0.269], [7.605, 2.238, 8.482], [5.628, 13.661, 8.016], [6.25, 4.039, 13.833], [12.807, 2.225, 2.055], [5.512, 12.12, 5.786], [4.987, 14.518, 13.612], [3.197, 14.207, 11.446], [7.692, 9.663, 13.111], [11.073, 5.731, 4.256], [11.341, 0.364, 7.708], [14.109, 0.021, 11.506], [8.922, 12.839, 7.618], [8.097, 8.312, 4.779], [7.039, 12.514, 0.348], [1.683, 3.195, 13.887], [3.347, 3.988, 8.669], [1.261, 11.55, 6.285], [9.27, 14.378, 2.768], [10.199, 11.386, 5.624], [1.943, 1.866, 11.56], [1.132, 14.883, 0.178], [10.534, 10.091, 0.426], [11.859, 7.378, 7.413], [7.283, 7.792, 0.105], [13.239, 1.975, 9.016], [11.843, 1.353, 5.113], [8.151, 13.453, 11.365], [3.733, 7.211, 0.169], [10.745, 2.81, 13.246], [5.445, 0.233, 3.498], [12.818, 11.97, 13.974], [13.968, 13.137, 6.268], [14.261, 11.161, 2.609], [7.57, 0.347, 5.575], [4.571, 10.332, 2.993], [11.933, 12.314, 9.898], [13.166, 13.482, 3.562], [7.574, 7.865, 11.033], [1.119, 7.147, 1.113], [7.198, 0.688, 12.466], [4.089, 6.706, 8.96], [10.622, 4.94, 7.322], [4.826, 9.912, 9.003], [4.485, 2.792, 10.851], [7.754, 8.616, 7.525], [2.47, 4.334, 5.06], [5.13, 6.643, 11.708], [8.582, 11.702, 2.515], [2.8, 1.275, 1.914], [0.39, 5.126, 10.353], [10.431, 1.704, 10.615], [1.538, 8.552, 3.511], [2.87, 11.362, 10.489], [10.043, 15.005, 0.213], [10.85, 14.2, 11.796], [5.453, 2.898, 6.758], [10.577, 3.723, 1.13], [13.657, 7.747, 13.863], [14.74, 4.204, 1.951], [10.921, 5.559, 11.137], [1.332, 1.47, 4.272], [8.495, 5.64, 14.107], [1.874, 5.909, 12.595], [5.601, 7.877, 3.712], [4.026, 4.614, 2.783], [0.419, 14.048, 9.412], [14.424, 8.779, 10.934], [12.127, 9.408, 2.587], [12.555, 10.742, 6.873], [6.767, 4.031, 2.849], [0.094, 12.848, 12.818]]}}, "notes_on_the_results": {"why_null": "Values of youngs_modulus_gpa, bulk_modulus_gpa and shear_modulus_gpa that aren't known to be sound are left out."}, "run_times": ["melt and quench on a learned NEP in LAMMPS, and an anneal on PET-MAD-S 1.6, of which only 4 hot melts are used here, 6 runs (100 atoms): 696 to 801 s each on 4 vCPUs (Intel Xeon).", "r²SCAN+rVV10 dynamics in the DFT code, for one of a quench's four stages, 16 runs (100 atoms): 189 to 259 s each on one H100.", "r²SCAN+rVV10 relaxation, 4 runs (100 atoms): 301 to 575 s each on 8 vCPUs (AMD EPYC, Intel Xeon).", "r²SCAN optical spectrum and HSE06 levels in the DFT code, 4 runs (100 atoms): 132 to 189 s each on 16 vCPUs (AMD EPYC).", "r²SCAN+rVV10 elastic constants in the DFT code, with the ions' moves proposed by the learned potential PET-MAD-S 1.6, 4 runs (100 atoms): 236 to 616 s each on 16 vCPUs (AMD EPYC, Intel Xeon).", "r²SCAN response to a field in the DFT code, 3 runs (100 atoms): 28 to 42 s each on one H100.", "r²SCAN+rVV10 force constants in the DFT code, along moves proposed by the learned potential PET-MAD-S 1.6, 3 runs (100 atoms): 153 to 292 s each on 16 vCPUs (AMD EPYC, Intel Xeon)."]}